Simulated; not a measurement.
{"formula": "Cr2Se2IBr", "space_group": "Pmm2", "property": "magnetic ground state among collinear orders", "method": {"name": "r²SCAN+rVV10", "program": "dft", "known_error": "On insulators without a U in our tests, it told rightly whether a magnet has a net moment or is an antiferromagnet in 124 of 135, missed measured ordered moments by 0.4 μB on average, and gave an order to 9 of 22 that really have none. Its competing phases and elements may have used any of our builds. Put on one zero, their energies agreed within 0.13 meV per atom in nine of ten, but about one magnetic run in fifty ended in another state."}, "notes": ["The moments are spins alone, and a site's is that within a sphere whose radius is about 0.4 of its atom's shortest bond.", "A label such as Cr1 counts that element's sites, in the structure's order.", "The values with spin–orbit coupling rest on a further run, with no atom moved and the spins started along c. All the others leave it out.", "The ground state's two gaps alone don't show whether spin–orbit coupling has inverted the bands.", "Without a U, the gap in r²SCAN+rVV10 of a compound with moments on an open d shell can be several times too narrow.", "With spin–orbit coupling a gap in r²SCAN+rVV10 is usually too narrow, unless the bands are inverted, so it needn't be nearer the real one than the gap without."], "caution": "Some of these results are doubtful; see the notes after them.", "structure": {"cell": {"a": 3.696, "b": 5.013, "c": 8.259}, "sites": [["Cr", "1a", 0, 0, 0], ["Cr", "1d", 0.5, 0.5, 0.2571], ["Se", "1b", 0, 0.5, 0.0497], ["Se", "1c", 0.5, 0, 0.2077], ["I", "1b", 0, 0.5, 0.4948], ["Br", "1c", 0.5, 0, 0.7902]], "relaxed_in": "r²SCAN+rVV10", "starting_structure": "a calculated one, made by putting other elements into a structure from the Materials Project or the Crystallography Open Database and relaxing it with the learned potential PET-OMat"}, "values": {"magnetic_order": "ferromagnetic", "kind_of_order_is_decided_in_this_method": false, "net_moment_μB_per_formula_unit": 6.0, "magnetisation_T": 0.46, "site_moments_μB": {"Cr1": 2.94, "Cr2": 2.91, "Se1": -0.15, "Se2": -0.16, "I": -0.03}, "with_spin_orbit": {"sizes_of_spin_moments_μB": {"Cr": 2.92, "Se": 0.15}, "net_spin_moment_μB_per_formula_unit": 6.01}, "without_it_on_the_same_k_points": {"sizes_of_spin_moments_μB": {"Cr": 2.92, "Se": 0.15}, "net_spin_moment_μB_per_formula_unit": 6.0}, "list_of_orders": [{"order": "parallel spins", "energy_meV_per_magnetic_atom": 0}, {"order": "spins opposed in none of the Cr1–Cr1 pairs at 3.70 Å, none of the Cr2–Cr2 pairs at 3.70 Å, none of the Cr1–Cr2 pairs at 3.77 Å, none of the Cr1–Cr1 pairs at 5.01 Å, none of the Cr2–Cr2 pairs at 5.01 Å and all of the Cr1–Cr2 pairs at 6.88 Å", "energy_meV_per_magnetic_atom": 0.4}, {"order": "spins opposed in none of the Cr1–Cr1 pairs at 3.70 Å, none of the Cr2–Cr2 pairs at 3.70 Å, 1/4 of the Cr1–Cr2 pairs at 3.77 Å, half of the Cr1–Cr1 pairs at 5.01 Å, half of the Cr2–Cr2 pairs at 5.01 Å and 3/4 of the Cr1–Cr2 pairs at 6.88 Å", "energy_meV_per_magnetic_atom": 23}, {"order": "spins opposed in none of the Cr1–Cr1 pairs at 3.70 Å, none of the Cr2–Cr2 pairs at 3.70 Å, half of the Cr1–Cr2 pairs at 3.77 Å, all of the Cr1–Cr1 pairs at 5.01 Å, all of the Cr2–Cr2 pairs at 5.01 Å and half of the Cr1–Cr2 pairs at 6.88 Å", "energy_meV_per_magnetic_atom": 41}]}, "ground_state": {"method": "r²SCAN+rVV10", "program": "dft", "energy_above_hull_meV_per_atom": 11}, "notes_on_the_results": {"notes": ["By their coarse meshes of k-points, the list's energies can be several meV off.", "The magnetic order is undecided, since the lowest states are too close to rank with confidence. One of them has opposed spins and no net moment, and the values are for another. The pairs that Se bridges at over 140° are Cr–Se–Cr at 5.01 Å (161 to 162°).", "This is the lowest state found from 15 collinear starts. The list's distances and energies, per Cr, are from rougher runs with fewer k-points, on the structure relaxed from parallel spins. With the full k-points, and relaxed only where that promised a gain, the best other state lies 0.4 meV per Cr higher. The gap depends on the order: in r²SCAN+rVV10 and on the same k-points, another state, with opposed spins and no net moment, has a gap that is 0.10 eV wider. The list leaves out further states, from +50 up."]}}